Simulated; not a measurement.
{"kind": "the pinning of a ferroelectric domain wall by a point defect", "material": "AlN", "phase": "wurtzite (P6₃mc), whose non-polar parent has flat hexagonal layers. That phase is assumed, and needn't be the stable one, nor switch in practice", "condition": "on its own relaxed lattice", "wall": "180° wall on (11-20), the armchair inversion boundary", "defect": "Sc in place of Al paired with O in place of N, with a charge of +1", "site": "at (0.333, 0.667, 0) and (0.333, 0.667, −0.5) of the non-polar parent's cell", "method": "Plane-wave PAW DFT at 0 K, with no applied field and no zero-point energy, in our DFT code, whose builds are named with the runs below. The main method is r²SCAN+rVV10, on whose forces the structures were relaxed. The periodic cell has 240 sites and two walls, and is 23 Å long. Its vectors are held at the clean cell's, midway through a step. The defect repeats every 9.9 Å along the wall, one to 107 Å², and every energy is for that area. A uniform background balances its charge, with no correction. Its images make a charged sheet, whose field can attract a wall that is more polarisable than a domain. One wall was put at 6 places, 1.6 Å apart. At each, the defect began on its own site, wherever the switching had carried that, and its diffusion wasn't searched. Deep in a domain the defect lies 7.0 Å or more from either wall. Each time DFT relaxed it, the learned potential PET-MAD then relaxed 11 shaken copies, and DFT tried the lowest other forms that it found, and those from the wall's other places, if any. A wall's stated distance leaves out any slide or lean of under a fifth of a step. At its lowest place, the host's moves and any empty site count from a clean cell whose wall lies only about there, which can shift them by 0.1 Å or more. A climbing elastic band joins each place to the next. It began on the clean wall's path, and on another too where PET-MAD found a lower one from other orders of the moving rows. The wall was held flat, so that all the rows of atoms in one plane reverse together, and PET-MAD proposed the band's steps. A wall that moves row by row meets lower barriers. The values in r²SCAN, PBEsol, LDA and HSE06 are single points on the main method's structures, stretched to each one's own lattice, which tend to agree better than separate relaxations would. Our DFT code's energies are on a shifted 2×2×1 k-mesh, at a cutoff of 540 eV (510 in HSE06). Its search for lower electronic states was on for each of those points, which were closed shells, without spin.", "numerical_checks": "For 55 cases in AlN, GaN and ZnO, a cell of 1.5 or 2 times the area, with longer columns, changed 54 bindings by 0.012 eV on average (7% of their mean size, and 0.15 eV at most, though some under 0.04 eV rose by half or more), and one by 0.22 eV, or 46% (GaN's N vacancy with a charge of +3, which took another form in the wider cell). But the barrier through the defect, less the clean wall's, fell in 46 of the 47 that have one, on average by about 100% of its mean size, and in nine enough to change its sign. For three defects in PbTiO₃, at 2.25 times the area, those two changes were 27% and 87%. For six at HfO₂'s Pbca wall, at twice the area, they were 7% and 104%, and for a charged vacancy the second changed sign. At another of HfO₂'s (010) walls three bindings fell by 8 to 38%, most for a charged vacancy that had held the wall partway through a step. So barriers, and such bindings, hold only for the cell that is named. Other walls of fluorites, and the niobates, hadn't been compared so. In 16 cases VASP's bindings on the same structures differed by 4% on average. Three times as many shaken copies changed none of 15 defects in AlN, HfO₂ and PbTiO₃ by over 1 meV, but shakes can miss a lower form altogether. Only fluorites can have had such starts, and the method says if they did. ", "series": ["The 180° wall on (11-20), the armchair inversion boundary, in AlN, on its own relaxed lattice, with a defect at (0.333, 0.667, 0) and (0.333, 0.667, −0.5) of the non-polar parent's cell, in a supercell of 240 sites, changing the defect"], "lab_check": "No measured barrier or binding energy was found, nor any directly measured wall energy, so those are unchecked. The main method met five of six marks on walls' structure and gap, which were set beforehand. At GaN's (10-10) wall one domain's Ga layers lie 7.5 pm along c from the other's N layers, against a measured 8 ± 1 (7% less), and the wall expands by 4.7 pm, against 0 ± 4, which is the miss (1.7% of the planes' spacing; Labat et al., doi:10.1021/acsnano.5b03857). That plane is lower than (11-20), as is seen. The gap there is unchanged within 0.4%, where luminescence suggests a fall of 0.55% (arXiv:1607.04036). That met its mark only barely, so small changes of a gap shouldn't be trusted. In GaN with 31% Sc, the steps between facing columns are 2% larger for the metals, and 15% smaller for N, than those imaged in a film that its authors modelled at that share (arXiv:2312.08645).", "frame": "The wall lies in the xy plane, with the domain A above it and B below, and a step moves it upwards, so that B grows. From the non-polar parent, A's cations are shifted against its anions towards +x, and B's towards −x, and at a 90° wall both towards +z as well. A row is a line of atoms along x.", "meanings": "The binding energy is how far the lowest of the wall's places lies below the defect deep in the domain that it prefers. It's about zero or negative for a defect that repels the wall. The highest climb is the largest rise from any place to a later one as the wall passes, where steps beyond those calculated are taken to have the clean barrier.", "binding_energy_eV": {"r²SCAN+rVV10": 0.07, "r²SCAN": 0.062, "PBEsol": 0.089, "LDA": 0.091, "HSE06": 0.084}, "energy_deep_in_B_less_that_deep_in_A_eV": {"r²SCAN+rVV10": -0.301, "r²SCAN": -0.298, "PBEsol": -0.264, "LDA": -0.275, "HSE06": -0.292}, "clean_wall's_barrier_eV": {"r²SCAN+rVV10": 2.042, "r²SCAN": 2.048, "PBEsol": 1.873, "LDA": 1.946, "HSE06": 2.017}, "barrier_of_the_step_through_the_defect_upwards_and_downwards_eV": {"r²SCAN+rVV10": [1.684, 1.842], "r²SCAN": [1.705, 1.856], "PBEsol": [1.521, 1.666], "LDA": [1.579, 1.731], "HSE06": [1.678, 1.829]}, "highest_climb_to_pass_the_defect_upwards_and_downwards_eV": {"r²SCAN+rVV10": [2.174, 2.417], "r²SCAN": [2.178, 2.411], "PBEsol": [2.0, 2.234], "LDA": [2.074, 2.32], "HSE06": [2.159, 2.397]}, "agreement": "The methods agree on the sign of the defect's binding energy to the wall, and span 32% of the largest value. The methods agree on the sign of the barrier of the step through the defect, as the mean of its two directions, less the clean wall's, and span 10% of the largest value. The methods agree on the sign of the highest climb to pass the defect, in the harder direction, less the clean wall's barrier, and span 5% of the largest value.", "as_the_wall_passes": {"states": ["defect deep in A", "wall 3.9 Å below the pair's middle", "top of band 1", "wall 2.3 Å below the pair's middle", "top of band 2", "wall 0.8 Å below the pair's middle", "top of band 3", "wall 0.8 Å above the pair's middle", "top of band 4", "wall 2.3 Å above the pair's middle", "top of band 5", "wall 3.9 Å above the pair's middle", "defect deep in B"], "energies_eV": {"r²SCAN+rVV10": [0.0, -0.025, 2.047, 0.047, 2.017, -0.212, 1.472, -0.37, 1.804, -0.242, 1.734, -0.328, -0.301], "r²SCAN": [0.0, -0.025, 2.051, 0.048, 2.027, -0.208, 1.497, -0.36, 1.818, -0.24, 1.741, -0.326, -0.298], "PBEsol": [0.0, -0.02, 1.881, 0.037, 1.825, -0.208, 1.313, -0.353, 1.647, -0.216, 1.605, -0.287, -0.264], "LDA": [0.0, -0.02, 1.954, 0.039, 1.892, -0.213, 1.366, -0.366, 1.708, -0.225, 1.667, -0.297, -0.275], "HSE06": [0.0, -0.023, 2.021, 0.042, 1.99, -0.225, 1.453, -0.376, 1.784, -0.237, 1.718, -0.317, -0.292]}}, "in_r²SCAN+rVV10": {"clean_wall_energy_mJ_per_m2": 299, "single_domain": {"lattice_Å": {"a": 3.104, "c": 4.973}, "change_of_polarisation_as_the_wall_passes_by_Berry_phases_µC_per_cm2": 269.7}, "deep_in_A": {"Sc in place of Al": {"distances_to_the_nearest_counter_ions_Å": [2.03, 2.03, 2.03, 2.06, 3.1], "Bader_charge": 1.88}, "O in place of N": {"distances_to_the_nearest_counter_ions_Å": [1.96, 1.97, 1.97, 2.02, 3.1], "Bader_charge": -1.8}, "from_the_first_part_to_the_second_Å": [-3.1, 0.0, 0.0], "furthest_move_of_a_host_atom": "N, by 0.20 Å"}, "deep_in_B": {"Sc in place of Al": {"distances_to_the_nearest_counter_ions_Å": [2.01, 2.01, 2.01, 2.13, 2.91], "Bader_charge": 1.9}, "O in place of N": {"distances_to_the_nearest_counter_ions_Å": [1.93, 1.93, 1.93, 2.13, 2.99], "Bader_charge": -1.72}, "from_the_first_part_to_the_second_Å": [-2.13, 0.0, 0.0], "furthest_move_of_a_host_atom": "N, by 0.15 Å"}, "at_the_lowest_of_the_wall's_places": {"Sc in place of Al": {"distances_to_the_nearest_counter_ions_Å": [1.99, 2.01, 2.02, 2.26, 2.59], "Bader_charge": 1.9}, "O in place of N": {"distances_to_the_nearest_counter_ions_Å": [1.88, 1.91, 1.93, 2.26, 3.11], "Bader_charge": -1.74}, "from_the_first_part_to_the_second_Å": [-2.26, 0.0, 0.0], "furthest_move_of_a_host_atom": "N, by 0.20 Å"}}, "from_the_last_filled_level_to_the_first_empty_one_on_the_k-mesh_deep_in_A_deep_in_B_and_at_the_lowest_place_eV": {"about": "The charged sheet bends the bands across this cell, which can narrow these by 1 eV or more, and in a squat cell its images can widen them. So they're neither the crystal's gap nor a lone defect's level.", "r²SCAN+rVV10": [4.84, 4.51, 4.26], "HSE06": [5.64, 5.52, 5.28], "with_the_walls_and_no_defect": {"r²SCAN+rVV10": 5.43, "HSE06": 6.19}}, "structure_in_r²SCAN+rVV10": {"about": "The atoms within 3.9 Å of the first-named part of the defect at the lowest of the wall's places, in Å from it.", "atoms": ["Sc 0.000 0.000 0.000", "N 0.283 1.966 -0.018", "N 0.313 -0.984 -1.721", "N -0.254 -0.972 1.750", "O -2.256 0.002 -0.003", "N 2.589 0.013 -0.016", "Al -2.116 -0.943 1.680", "Al 2.196 1.869 -0.024", "Al 2.189 -0.930 -1.636", "Al -0.319 -2.725 -1.592", "Al -0.321 2.740 -1.581", "Al -0.315 0.002 -3.170", "Al 0.355 -2.717 1.657", "Al 0.367 0.007 3.214", "Al 0.384 2.767 1.655", "Al -2.812 1.802 -0.027", "Al -2.828 -0.915 -1.581", "Al 2.818 -0.923 1.648", "N 0.255 -3.575 -0.023", "N 0.272 1.797 -3.107", "N -0.220 1.796 3.146", "N -2.216 -2.671 -1.542", "N -2.218 0.005 -3.085", "N -2.216 2.677 -1.550", "N 2.266 -2.685 1.620", "N 2.254 0.011 3.159"]}, "run_times": ["r²SCAN+rVV10 relaxation of the unit cell in our DFT code, with starts or steps proposed by the learned potential PET-MAD, and its Berry phases (4 atoms): 26 s on 8 vCPUs (AMD EPYC).", "r²SCAN+rVV10 relaxations and elastic bands of a clean wall in our DFT code, with starts or steps proposed by the learned potential PET-MAD (60 atoms): 322 s on 8 vCPUs (AMD EPYC).", "r²SCAN+rVV10 single points in our DFT code, with a search for lower electronic states (60 atoms): 61 s on 8 vCPUs (AMD EPYC).", "r²SCAN+rVV10 relaxations and elastic bands of the clean wall in the defect's cell, in our DFT code, with starts or steps proposed by the learned potential PET-MAD (240 atoms): 3,493 s on 16 vCPUs (AMD EPYC).", "r²SCAN+rVV10 relaxations of the defect with the wall at one place, in our DFT code, with starts or steps proposed by the learned potential PET-MAD, 8 runs (240 atoms): 202 to 331 s each on 16 vCPUs (AMD EPYC, Intel Xeon).", "r²SCAN+rVV10 relaxations in our DFT code, where the defect's forms at the wall's places differed, from each other's (240 atoms): 256 s on 16 vCPUs (AMD EPYC).", "r²SCAN+rVV10 elastic bands of one step of the wall, in our DFT code, with starts or steps proposed by the learned potential PET-MAD, 5 runs (240 atoms): 1,167 to 3,488 s each on 16 vCPUs (AMD EPYC, Intel Xeon).", "r²SCAN+rVV10 single points in our DFT code, with a search for lower electronic states, 2 runs (240 atoms): 378 to 1,757 s each on 16 vCPUs (AMD EPYC).", "r²SCAN relaxation of the unit cell in our DFT code, with starts or steps proposed by the learned potential PET-MAD, and its Berry phases (4 atoms): 22 s on 8 vCPUs (AMD EPYC).", "r²SCAN single points in our DFT code, with a search for lower electronic states, 2 runs (240 atoms): 807 to 1,652 s each on 16 vCPUs (Intel Xeon).", "PBEsol relaxation of the unit cell in our DFT code, with starts or steps proposed by the learned potential PET-MAD, and its Berry phases (4 atoms): 20 s on 8 vCPUs (AMD EPYC).", "PBEsol single points in our DFT code, with a search for lower electronic states, 2 runs (240 atoms): 165 to 378 s each on 16 vCPUs (AMD EPYC).", "LDA relaxation of the unit cell in our DFT code, with starts or steps proposed by the learned potential PET-MAD, and its Berry phases (4 atoms): 17 s on 8 vCPUs (AMD EPYC).", "LDA single points in our DFT code, with a search for lower electronic states, 2 runs (240 atoms): 189 to 708 s each on 16 vCPUs (AMD EPYC, Intel Xeon).", "HSE06 relaxation of the unit cell in our DFT code, with starts or steps proposed by the learned potential PET-MAD (4 atoms): 19 s on 8 vCPUs (AMD EPYC).", "HSE06 single points in our DFT code, with a search for lower electronic states, 2 runs (240 atoms): 85 to 160 s each on one H200."]}